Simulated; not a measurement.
{"formula": "CoPtF6", "space_group": "R-3", "property": "refractive index and optical absorption", "method": {"name": "r²SCAN+U by independent particles, moved to HSE06's gap, without excitons, local fields, phonons or spin–orbit coupling", "program": "dft", "known_error": "We have no test on magnets, and in our tests on 54 other crystals with direct gaps over 1.2 eV, it missed the refractive index measured below the gap by 3% on average."}, "notes": ["In a magnet one shift for all transitions is crude, and those within an ion's own shell, which colour many such crystals, are missing. If p, d or f levels of Pt form a band edge, spin–orbit coupling mixes them, which can brighten a weak or forbidden transition, though not one that parity forbids.", "The onsets share the error of HSE06's gap. In our tests on 44 magnetic insulators of 3d metals, HSE06 missed the measured gap, mostly an edge of absorption, by 0.7 eV on average, and was usually too wide.", "Coordinates of k are in the reciprocal axes of the conventional cell.", "The remaining notes are on the crystal's structure and ground state.", "In our tests on five chlorides and bromides, the gap in r²SCAN with a U was up to 1.5 eV too narrow. We have tested no fluoride, whose gap may be several eV too narrow.", "r²SCAN+U can choose the wrong magnetic order, or give one to a crystal that really has none."], "values": {"refractive_index_at_long_wavelengths": 1.8, "electronic_permittivity": 3.26, "refractive_index_at_589_nm": 1.86, "refractive_index_at_589_nm_by_polarisation": {"across c": 1.85, "along c": 1.89}, "birefringence_at_long_wavelengths": 0.033, "birefringence_at_589_nm": 0.046, "abbe_number": 17, "onset_of_direct_absorption_at_1_per_μm_eV": 3.62, "onset_above_band_gap_eV": 0.12, "onset_of_direct_absorption_at_10_per_μm_eV": 3.77, "direct_absorption_at_589_nm_per_μm": 0, "efficiency_of_an_ideal_solar_cell_0.5_μm_thick_by_direct_absorption_percent": 0.8}, "structure": {"cell": {"a": 4.995, "c": 13.691}, "sites": [["Co", "3a", 0, 0, 0], ["Pt", "3b", 0, 0, 0.5], ["F", "18f", 0.0087, 0.354, 0.2487]], "relaxed_in": "r²SCAN+U (U = 2.3 eV on Co)", "starting_structure": "a measured one from the Crystallography Open Database"}, "ground_state": {"method": "r²SCAN+U", "program": "dft", "energy_above_hull_meV_per_atom": 0, "magnetic_order": "ferromagnetic"}, "notes_on_the_results": {"notes": ["Every transition is moved up by 1.05 eV, which makes the least direct gap 3.57 eV, as in HSE06. The band gap in HSE06 is 3.50 eV, and without a phonon or the flip of a spin nothing is absorbed between the two.", "The transition across r²SCAN+U's least direct gap, at the zone-boundary point k = (0, 0.5, 1), is forbidden or nearly so: its Kane energy 2|p|²/m is under 0.01 eV. No transition at that point up to 3.0 eV higher has a mean Kane energy of 1 eV.", "The polarisations' onsets lie close together: their spread, from where one reaches 1 per μm to where all do, is 0.02 eV.", "Up to 11 eV, the mean ε₂, smoothed, has 6 peaks, of which the lowest in energy and the most prominent are 2.7 at 3.9 eV, 2.2 at 5.0 eV, 3.3 at 6.9 eV and 5.7 at 8.6 eV."]}, "run_times": {"this_property": ["HSE06 single point with band energies (8 atoms, 81 k-points, bands at 2 k-points, spin-polarised): 31 s on 16 vCPUs (AMD EPYC).", "r²SCAN+U single point with independent-particle optics, 2 runs (8 atoms, 8×8×8 k-mesh, spin-polarised): 52 s (1 k-point for the optics, 23 empty bands) and 12 min (33 empty bands) on 4 vCPUs (Intel Xeon).", "Together these used 60 vCPU-minutes."]}}